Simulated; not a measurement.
{"formula": "U3Ni3Sn4", "space_group": "I-43d", "property": "orbital make-up of the electronic states", "method": {"name": "r²SCAN, with Löwdin's projections of the states", "program": "our DFT code", "known_error": "In our tests on 61 crystals, our DFT code and VASP agreed within 0.05 eV on a centre and 1 point on a share nine times in ten, but another choice of orbitals often changes a share by 10 to 60% of itself, and typically moves a centre by 0.1 eV, or by 0.3 for an early metal's d and 0.7 for a metal's p."}, "notes": ["Our DFT code projects the states on free atoms' orbitals, made orthogonal by Löwdin's method, and our own script averages over energy, so counts and shares are approximate.", "A shell's centre is the mean energy of the middle 80% of its filled states, over all its element's atoms, and its marks are the means around their 10% and 90% points. Its count includes its share of the bonds, so a formally empty shell has one too.", "Energies are from the Fermi level, and states are counted down to −12 eV, or −17 for U 6d, Sn 5s and Sn 5p. A shell may have gaps between its marks, so its centre is a mean and needn't be a level. Weight in a distant band can pull a mark far out, and the centre too.", "In reality the 5f states of U are much changed by spin–orbit coupling and by correlation, which are left out, so their figures are only a rough guide.", "Densities of states are of both spins, and are converged to about 5%, except beside narrow peaks and in dips. Those at the Fermi level are averaged over about 0.1 eV, so beside a steep edge they take in its tail.", "The rest of the states lies in shells that aren't named, such as most elements' outer s, or in no orbital, as between the atoms. Most metals' empty p shells aren't projected on, so their neighbours' counts and shares take in part of that weight.", "The d shell of U is wide enough to take in part of the neighbours' states, so its weight in the filled states and at the Fermi level can be too high.", "These states are calculated without spin–orbit coupling, which would split Sn 5p.", "The remaining notes are on the crystal's structure and ground state.", "A partly filled 5f shell has several states in r²SCAN, and a calculation can end in one that is up to 0.1 eV per atom above the lowest, with another gap and another ranking of the magnetic orders. In our tests, r²SCAN's volumes for metals with moments on uranium ran from 4% too small to 7% too large.", "DFT can miss strong correlation in the 5f bands of uranium, so the real states at the Fermi level may be quite different.", "r²SCAN can give a metal moments that are too large, or that the real one lacks, and can choose the wrong order."], "caution": "The crystal's structure or ground state is in some doubt; see the notes after the results.", "values": {"filled_shells": {"U 6d": {"electrons_per_atom": 3.0, "centre_eV": -2.59, "lower_mark_eV": -7.1, "upper_mark_eV": -0.4}, "U 5f": {"electrons_per_atom": 2.9, "centre_eV": -0.72, "lower_mark_eV": -2.1, "upper_mark_eV": -0.2}, "Ni 3d": {"electrons_per_atom": 8.8, "centre_eV": -2.02, "lower_mark_eV": -3.0, "upper_mark_eV": -0.9}, "Sn 5s": {"electrons_per_atom": 1.3, "centre_eV": -7.46, "lower_mark_eV": -8.8, "upper_mark_eV": -3.7}, "Sn 5p": {"electrons_per_atom": 2.6, "centre_eV": -2.49, "lower_mark_eV": -4.9, "upper_mark_eV": -0.5}}, "states_at_the_fermi_level_per_eV_per_atom": 0.95, "mean_states_per_eV_per_atom_in_ranges_from_the_fermi_level": {"−1.5 to 0 eV": 1.3, "−0.3 to 0 eV": 1.18, "0 to 0.3 eV": 0.9, "0 to 1.5 eV": 1.13}, "shares_at_the_fermi_level_percent": {"U 5f": 53, "Ni 3d": 16, "U 6d": 14, "Sn 5p": 14, "Sn 5s": 1, "the rest": 3}, "states_at_the_fermi_level_per_eV_per_atom_of_its_element": {"U 6d": 0.45, "U 5f": 1.67, "Ni 3d": 0.51, "Sn 5s": 0.022, "Sn 5p": 0.32}}, "structure": {"cell": {"a": 9.439}, "sites": [["U", "12a", 0.375, 0, 0.25], ["Ni", "12b", 0.875, 0, 0.25], ["Sn", "16c", 0.08, 0.08, 0.08]], "relaxed_in": "r²SCAN", "starting_structure": "a measured one from the Crystallography Open Database"}, "ground_state": {"method": "r²SCAN", "program": "our DFT code", "energy_above_hull_meV_per_atom": 0, "magnetic_order": "antiferromagnetic"}, "notes_on_the_results": {"notes": ["Within 1.5 eV of the Fermi level the density of states, per eV and atom and averaged over about 0.1 eV, is highest (2.28) at +1.15 eV. Within 1.5 eV of the Fermi level it is lowest (0.64) at +0.35 eV.", "The remaining notes are on the crystal's structure and ground state.", "The ground state's moments on uranium are the spins alone, without the orbital moments that spin–orbit coupling brings. The real moments on uranium, and their order, may be quite different, and in many such metals they vanish.", "In its magnetic order, a distortion strains the crystal by up to 0.4% and shifts atoms by up to 0.01 Å, which is averaged out in the structure that is given."]}, "run_times": {"this_property": ["Our DFT code, r²SCAN single point with density of states (20 atoms, 6×6×6 k-mesh, 10×10×10 k-mesh for the density of states, spin-polarised): 20 min on 16 vCPUs (AMD EPYC)."]}}